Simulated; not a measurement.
{"compound": "Pr(C2H12B2N)3", "formula": "C6H36B6N3Pr", "g_per_mol": 356.1, "ligands_with_charges_guessed_from_their_bond_lengths": {"C2H12B2N": "[BH3-][N+]([BH3-])(C)C"}, "crystal": "The start is a measured structure (at 193 K, Scott R. Daly et al., 2010, doi:10.1021/ja9098005; COD 4101917). As it's used here, it's in P2_1/c and is made of endless chains, with 4 C6H36B6N3Pr in a primitive cell.", "method": "Plane-wave PAW DFT in VASP 6.6.1, at 520 eV, without spin–orbit coupling. rev-vdW-DF2 relaxed the crystal, with its cell and in its starting symmetry unless a mode at Γ proved clearly unstable, and the free molecule. r²SCAN-D4, r²SCAN+rVV10 and, in all but the dearest crystals, PBE0-D4 are single points on those structures. The compound is taken to stay this crystal and to evaporate whole: melting, other crystal forms, the loss of a ligand and decomposition weren't calculated, so a value doesn't show that it can be sublimed. Each molecule is in a cube that keeps it over 9 Å from its images, with a dipole correction. The crystal's k-mesh is 2×2×1 for its energies, in a primitive cell of 10.8×12.3×14.3 Å, and repeats over at least 10.5 Å for its relaxation. PBE0's exact exchange is cut off at 7 Å in both phases. No other size of molecule was tried in the vapour. Every method shares rev-vdW-DF2's harmonic vibrations. The crystal has no thermal expansion or disorder, which overstates the entropy of sublimation and the pressure. The gas is ideal, with one conformer and any mirror image. Above its melting point the real pressure is the liquid's, which is lower. The vibrations come from finite differences, of 0.007 Å in the gas and 0.007 Å in the crystal, in a cell of 208 atoms at one k-point, with Phonopy and no dipole–dipole correction. Imaginary modes count as real, and none as under 8 cm⁻¹. By our own approximation, each group that can turn has a weak further spring, so that its entropy tends to a free rotor's and doesn't grow without limit.", "known_errors": ["In a check against measurements, rev-vdW-DF2 met our marks for enthalpies and temperatures, but missed our mark for changes between like compounds. They're mostly halides, carbonyls, cyclopentadienyls and β-diketonates, with no amide or alkoxide. Some vibrations, single points and gases' shapes were redone after its first scores.", "On 69 measured crystals the enthalpy's mean error was 13% in rev-vdW-DF2, 13% in r²SCAN-D4, 19% in r²SCAN+rVV10 and 11% in PBE0-D4, with biases of +8%, +3%, +17% and +3%. Part of that is the measurements', as two of one compound differ by 13% on average, in the 39 that have several. In rev-vdW-DF2 the change between 92 like pairs was off by 14 kJ/mol (81% of its mean size), with the right sign in 40 of the 53 changes of 10 kJ/mol or more.", "On 29, the kelvins at which a measured pressure is reached were off by 8%, 12%, 8% and 12%, in that order of methods, and the pressures by a mean 1.0, 1.6, 1.0 and 1.7 powers of ten. For the 16 metal-organics, hypothetical packings included, log10 of the calculated pressure over the measured one averaged +1.2, +1.9, +0.1 and +2.4, and 9 M(acac)3's entropies of sublimation were 12 to 20% too high, which r²SCAN+rVV10's high enthalpies offset.", "Hypothetical packings were off by 24% in 25 enthalpies and 15% in 6 temperatures, in rev-vdW-DF2. The worst temperature, ZrBr4's, was off by -44%.", "A second DFT program, our DFT code, repeated 44 early crystals' static energies on the same structures. It differed by a mean 1.5% in r²SCAN+rVV10, but was always lower in rev-vdW-DF2: by 4 to 7% for compounds with carbon, and by up to 18% for halides.", "In small crystals, 680 eV (six tested) or finer grids (five) moved the static energies by 0.6% at most. Another 3 Å on the least vacuum and the mesh's least repeat (eleven) moved them by up to 0.3%, or 2% in SbI3. A larger cell for the vibrations moved six crystals' entropies by up to 1.6%, and their lowest optical modes by up to 7%, but in 39 whose first cell had forces of over 0.04 eV/Å it moved the entropy by up to 6%, and in 17 of those a low mode by 10 to 58%. ", "For a random 30 early molecules of over 35 atoms, a longer search of the gas's shapes, from another seed, gained at most 0.6 kJ/mol (0.3% of the static energy). "], "spin": {"net_unpaired_electrons": "0", "about": "No other spin of the crystal's own molecule was calculated. The 4f shell of Pr is held in the core, and isn't counted."}, "sublimation": [{"change": "Pr(C2H12B2N)3, crystal → Pr(C2H12B2N)3, gas", "static_energy_kJ_per_mol": {"rev-vdW-DF2": 134.1, "r²SCAN-D4": 115.0, "r²SCAN+rVV10": 129.3, "PBE0-D4": 116.5, "range": "19.1 kJ/mol, 15% of their mean size"}, "enthalpy_at_298_K_kJ_per_mol": {"rev-vdW-DF2": 129.1, "r²SCAN-D4": 110.0, "r²SCAN+rVV10": 124.3, "PBE0-D4": 111.5, "range": "19.1 kJ/mol, 16% of their mean size"}, "entropy_at_298_K_and_1_bar_J_per_mol_K": 212, "zero_point_change_kJ_per_mol": -2.5}, {"change": "2 Pr(C2H12B2N)3, crystal → Pr2B12C12H72N6 (the dimer), gas", "static_energy_kJ_per_mol": {"rev-vdW-DF2": 198.4, "r²SCAN-D4": 162.0, "r²SCAN+rVV10": 187.6, "PBE0-D4": 164.5, "range": "36.4 kJ/mol, 20% of their mean size"}, "enthalpy_at_298_K_kJ_per_mol": {"rev-vdW-DF2": 195.0, "r²SCAN-D4": 158.5, "r²SCAN+rVV10": 184.1, "PBE0-D4": 161.1, "range": "36.5 kJ/mol, 21% of their mean size"}, "entropy_at_298_K_and_1_bar_J_per_mol_K": 262, "zero_point_change_kJ_per_mol": -2.1}], "vapour_pressure_over_the_crystal": {"°C": [25, 175, 225, 275], "log10_Pa": {"r²SCAN-D4": [-3.2, 3.2, 4.5, 5.5], "r²SCAN+rVV10": [-5.7, 1.5, 3.0, 4.1], "PBE0-D4": [-3.5, 3.0, 4.3, 5.3]}, "K_at_which_it_is_133_Pa_(1_Torr)": {"rev-vdW-DF2": 486, "r²SCAN-D4": 413, "r²SCAN+rVV10": 468, "PBE0-D4": 419, "range": "73 K, 16% of their mean size"}, "share_of_the_molecules_there": {"Pr(C2H12B2N)3": {"rev-vdW-DF2": 1.0, "r²SCAN-D4": 1.0, "r²SCAN+rVV10": 1.0, "PBE0-D4": 1.0}, "Pr2B12C12H72N6 (the dimer)": {"rev-vdW-DF2": 3.4e-05, "r²SCAN-D4": 0.00029, "r²SCAN+rVV10": 8.5e-05, "PBE0-D4": 0.00027}}}, "parts_of_the_first_static_energy_kJ_per_mol": {"the_D4_term_of_r²SCAN-D4": 64.7, "the_D4_term_of_PBE0-D4": 100.8}, "in_rev-vdW-DF2": {"crystal": {"density_g_per_cm3": 1.254, "lowest_optical_modes_at_Γ_cm-1": "24 28 30 32 32 36 38 42 46 47 48 50", "space_group": "P2_1/c", "hall_symbol": "-P 2ybc", "cell_Å_and_degrees": [12.308, 10.777, 14.291, 90.0, 95.765, 90.0], "fractional_sites": "Pr 0.7977 0.9520 0.2062; N 0.5811 0.8986 0.3399; N 0.7489 0.1160 0.9968; N 0.9053 0.5899 0.1603; C 0.5798 0.8002 0.4130; C 0.4760 0.9673 0.3338; C 0.8331 0.1903 0.9540; C 0.6441 0.1251 0.9355; C 0.8989 0.5756 0.0561; C 0.8172 0.5126 0.1956; B 0.0185 0.5447 0.2070; B 0.6797 0.9901 0.3667; B 0.5954 0.8351 0.2418; B 0.7331 0.1693 0.0980; B 0.7865 0.9760 0.0062; B 0.8840 0.7290 0.1822; H 0.0946 0.6110 0.1867; H 0.0184 0.5441 0.2936; H 0.0355 0.4373 0.1810; H 0.5704 0.8429 0.4819; H 0.6569 0.7483 0.4172; H 0.5111 0.7365 0.3942; H 0.4086 0.9021 0.3147; H 0.4766 0.0407 0.2805; H 0.4652 0.0099 0.4024; H 0.8438 0.1545 0.8833; H 0.9112 0.1822 0.9983; H 0.8073 0.2881 0.9488; H 0.6183 0.2227 0.9285; H 0.5812 0.0712 0.9670; H 0.6544 0.0869 0.8655; H 0.9633 0.6317 0.0290; H 0.8189 0.6080 0.0246; H 0.9091 0.4773 0.0383; H 0.7380 0.5427 0.1604; H 0.8181 0.5265 0.2718; H 0.8307 0.4142 0.1798; H 0.6727 0.0411 0.4418; H 0.5208 0.7644 0.2180; H 0.7015 0.2761 0.0939; H 0.7975 0.9283 0.9305; H 0.7651 0.9279 0.3709; H 0.6811 0.0698 0.3037; H 0.5982 0.9180 0.1816; H 0.6822 0.7774 0.2515; H 0.6647 0.1037 0.1328; H 0.8223 0.1642 0.1465; H 0.7158 0.9183 0.0452; H 0.8751 0.9732 0.0561; H 0.9544 0.7988 0.1573; H 0.7953 0.7554 0.1370; H 0.8740 0.7454 0.2665"}, "gas": {"Pr(C2H12B2N)3": {"search": "The learned potential OrbMol-v2 relaxed 72 shaken starts, with its groups turned and its ligands swung about the metal. DFT relaxed the shape that it has in the crystal's start, and the potential's lowest. They ended within 0.3 kJ/mol. The potential then pulled loose donor atoms onto the metal, and searched again if that helped. DFT relaxed the result, which lowered it by 87.3 kJ/mol.", "net_unpaired_electrons": 0, "ligand_atoms_at_bonding_distance": "Pr has 6 B and 12 H", "dipole_D": 0.03, "symmetry_within_0.3_Å": {"symmetry_number": 6, "is_chiral": true}, "lowest_modes_cm-1": "35 38 38 57 57 96 110 130 130 136 165 165", "structure_Å": "Pr 0.000 0.000 0.000; N 1.820 2.446 1.499; N -2.800 -1.197 1.505; N 0.981 -1.249 -3.003; C 2.745 3.383 0.807; C 1.822 2.756 2.954; C -3.418 -2.527 1.252; C -3.611 -0.478 2.524; C 2.363 -1.199 -3.552; C 0.099 -1.934 -3.985; B 0.984 -2.075 -1.646; B 0.349 2.645 0.930; B 2.331 0.958 1.278; B -2.798 -0.363 0.152; B -1.327 -1.400 2.064; B 0.461 0.236 -2.778; H 1.720 -1.488 -0.828; H -0.179 -2.101 -1.220; H 1.387 -3.206 -1.808; H 2.405 4.418 0.962; H 2.744 3.159 -0.267; H 3.764 3.257 1.203; H 2.838 2.630 3.356; H 1.141 2.064 3.466; H 1.477 3.788 3.113; H -3.433 -3.109 2.185; H -2.821 -3.061 0.502; H -4.442 -2.394 0.873; H -3.624 -1.055 3.461; H -4.636 -0.341 2.150; H -3.158 0.504 2.710; H 3.016 -0.696 -2.828; H 2.366 -0.636 -4.497; H 2.729 -2.223 -3.720; H 0.097 -1.375 -4.932; H -0.922 -1.970 -3.584; H 0.459 -2.960 -4.153; H -0.044 3.780 1.087; H 3.448 0.796 1.716; H -3.918 -0.197 -0.276; H -1.320 -2.043 3.091; H 0.358 2.377 -0.288; H -0.394 1.856 1.528; H 1.545 0.181 1.855; H 2.322 0.735 0.059; H -2.272 0.745 0.373; H -2.121 -0.991 -0.674; H -0.845 -0.277 2.268; H -0.656 -1.997 1.200; H 1.218 0.778 -1.961; H 0.447 0.870 -3.809; H -0.694 0.183 -2.312"}, "Pr2B12C12H72N6 (the dimer)": {"search": "The learned potential OrbMol-v2 relaxed 40 shaken starts, with its groups turned and its ligands swung about the metal. DFT relaxed the shape that it has in the crystal's start, and the potential's lowest. The second ended lower, by 20.0 kJ/mol.", "net_unpaired_electrons": 0, "ligand_atoms_at_bonding_distance": "Pr has 6 B and 13 H (×2)", "dipole_D": 0.68, "symmetry_within_0.3_Å": {"symmetry_number": 2, "is_chiral": true}, "lowest_modes_cm-1": "22 25 29 35 35 40 43 44 45 47 55 64", "structure_Å": "Pr 1.992 1.429 -1.156; Pr -1.970 -1.575 0.992; N 4.339 1.972 -3.607; N 1.568 3.858 1.268; N -2.221 0.559 3.703; N -3.987 -4.357 0.924; N 2.147 -2.295 0.546; N -1.889 0.549 -2.511; C 5.026 0.932 -4.416; C 4.829 3.312 -4.026; C 0.319 4.127 2.027; C 2.620 4.806 1.718; C -1.141 1.432 4.230; C -3.440 0.746 4.531; C -4.408 -5.110 -0.286; C -4.579 -5.001 2.125; C 2.336 -3.632 -0.085; C 2.713 -2.330 1.927; C -1.810 0.072 -3.921; C -2.640 1.839 -2.480; B 2.940 -1.202 -0.295; B 2.776 1.881 -3.844; B 4.667 1.744 -2.069; B 1.295 4.063 -0.283; B 2.047 2.372 1.533; B -0.450 0.777 -1.966; B -2.537 0.945 2.199; B -1.754 -0.958 3.778; B -4.502 -2.858 0.816; B -2.407 -4.376 1.036; B 0.627 -1.974 0.620; B -2.686 -0.518 -1.641; H 2.368 -1.039 -1.381; H 2.925 -0.157 0.374; H 4.087 -1.560 -0.459; H 4.796 1.080 -5.482; H 4.668 -0.057 -4.101; H 6.112 0.992 -4.251; H 5.913 3.379 -3.854; H 4.319 4.079 -3.429; H 4.605 3.472 -5.091; H 0.506 3.996 3.104; H -0.457 3.421 1.703; H -0.020 5.155 1.827; H 2.292 5.839 1.528; H 3.542 4.610 1.155; H 2.814 4.664 2.792; H -1.463 2.484 4.188; H -0.241 1.303 3.613; H -0.912 1.151 5.269; H -3.224 0.471 5.574; H -4.237 0.098 4.143; H -3.768 1.796 4.477; H -4.048 -6.148 -0.221; H -3.976 -4.629 -1.173; H -5.506 -5.096 -0.366; H -5.677 -4.980 2.052; H -4.265 -4.445 3.018; H -4.225 -6.040 2.202; H 3.405 -3.887 -0.086; H 1.972 -3.590 -1.119; H 1.765 -4.391 0.472; H 2.232 -3.134 2.504; H 2.520 -1.366 2.415; H 3.798 -2.500 1.870; H -2.826 -0.034 -4.328; H -1.308 -0.903 -3.937; H -1.233 0.789 -4.525; H -2.149 2.570 -3.140; H -2.646 2.222 -1.452; H -3.674 1.664 -2.811; H 2.476 2.056 -5.006; H 5.858 1.794 -1.847; H 0.929 5.193 -0.533; H 2.267 2.162 2.710; H -2.897 2.100 2.086; H -1.505 -1.298 4.916; H -5.709 -2.799 0.716; H -1.967 -5.503 1.127; H 2.399 0.757 -3.472; H 2.235 2.758 -3.144; H 4.089 2.632 -1.424; H 4.226 0.633 -1.753; H 2.353 3.833 -0.886; H 0.420 3.257 -0.618; H 3.087 2.187 0.877; H 1.155 1.604 1.133; H 0.277 -0.196 -2.160; H 0.060 1.756 -2.542; H -0.464 1.032 -0.755; H -1.505 0.763 1.531; H -3.438 0.188 1.796; H -2.674 -1.658 3.333; H -0.743 -1.073 3.076; H -4.144 -2.261 1.842; H -3.973 -2.349 -0.179; H -2.091 -3.729 2.052; H -1.947 -3.820 0.025; H 0.067 -2.136 -0.464; H 0.084 -2.729 1.447; H 0.431 -0.813 1.001; H -2.903 0.010 -0.540; H -3.741 -0.783 -2.177; H -1.988 -1.533 -1.514"}}}, "run_times": ["rev-vdW-DF2 relaxation of a crystal and its cell in VASP (208 atoms): 470 s on 32 vCPUs (AMD EPYC).", "rev-vdW-DF2 force constants of a crystal by finite differences in VASP, 5 runs (208 atoms): 2,659 to 3,230 s each on 32 vCPUs (AMD EPYC, Intel Xeon).", "phonons and free energies from the force constants, in Phonopy (208 atoms): 12 s on 4 vCPUs (Intel Xeon).", "single points on a crystal, up to r²SCAN+rVV10, in VASP (208 atoms): 436 s on 32 vCPUs (AMD EPYC).", "single points on a crystal, up to PBE0, in VASP (208 atoms): 1,478 s on 32 vCPUs (AMD EPYC).", "a search of a molecule's shapes, with the learned potential OrbMol-v2, 6 runs (52 to 104 atoms): 29 to 1,487 s each on 8 vCPUs (Intel Xeon).", "rev-vdW-DF2 relaxation of a molecule in VASP, 3 runs (52 atoms): 437 to 781 s each on 16 vCPUs (AMD EPYC, Intel Xeon).", "rev-vdW-DF2 force constants of a molecule by finite differences in VASP, 2 runs (52 atoms): 1,976 to 1,983 s each on 16 vCPUs (AMD EPYC).", "single points on a molecule, up to r²SCAN+rVV10, in VASP (52 atoms): 411 s on 16 vCPUs (AMD EPYC).", "single points on a molecule, up to PBE0, in VASP (52 atoms): 355 s on 16 vCPUs (AMD EPYC).", "rev-vdW-DF2 relaxation of a molecule in VASP, 2 runs (104 atoms): 743 to 10,285 s each on 32 vCPUs (AMD EPYC).", "rev-vdW-DF2 force constants of a molecule by finite differences in VASP, 18 runs (104 atoms): 1,213 to 2,179 s each on 32 vCPUs (AMD EPYC, Intel Xeon).", "single points on a molecule, up to r²SCAN+rVV10, in VASP (104 atoms): 979 s on 32 vCPUs (AMD EPYC).", "single points on a molecule, up to PBE0, in VASP (104 atoms): 506 s on 32 vCPUs (AMD EPYC)."]}